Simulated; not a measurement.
{"material": "amorphous Cu₇₄Ti₂₆", "nominal_atomic_percent": {"Cu": 74.0, "Ti": 26.0}, "how_its_cells_were_made": "The learned potential PET-MAD-S 1.6 cooled 6 melts of about 100 atoms (starting temperature 1400 to 1600 K) at 11 to 35 K/ps, with its pressure corrected to DFT's, to 45% of their starting temperature, and then to 300 K in a few ps. VASP, in r²SCAN at one k-point, without spin, then relaxed each glass's atoms and volume at 0 K. So fast a quench leaves more disorder than a real glass has, and the composition may really crystallise or unmix.", "cell": "Number 3 of 6. One cell's values scatter about the glass's.", "atoms_in_the_cell": {"Cu": 74, "Ti": 26}, "structure": {"method": "A learned potential's quench, relaxed in r²SCAN by VASP.", "cubic_cell_side_angstrom": 10.938, "positions_angstrom": {"Cu": [[4.03, 9.93, 0.49], [9.25, 8.84, 0.36], [5.58, 0.4, 5.14], [3.58, 10.5, 8.2], [10.4, 4.98, 8.66], [2.97, 5.96, 8.05], [0.98, 5.14, 6.84], [1.03, 7.37, 7.72], [0.97, 5.8, 4.46], [2.21, 1.14, 6.64], [0.66, 9.76, 4.86], [5.32, 0.61, 9.77], [3.01, 7.06, 3.49], [7.56, 7.03, 0.31], [1.01, 2.09, 10.6], [0.06, 2.91, 7.5], [4.66, 1.59, 7.26], [3.36, 5.94, 10.53], [6.7, 2.44, 6.12], [10.49, 7.59, 5.6], [1.66, 4.2, 9.21], [0.99, 6.51, 10.13], [9.63, 10.43, 8.02], [8.27, 2.37, 2.87], [6.04, 2.17, 3.63], [9.88, 5.14, 5.57], [9.3, 2.69, 5.28], [3.71, 8.2, 7.24], [9.56, 6.73, 10.02], [8.39, 9.04, 6.61], [8.36, 4.93, 1.55], [2.69, 4.48, 3.57], [6.25, 3.95, 2.06], [5.04, 2.78, 0.01], [7.04, 10.81, 3.24], [1.86, 0.85, 4.21], [7.35, 6.18, 8.59], [5.69, 0.91, 1.44], [7.91, 8.56, 2.33], [5.05, 4.71, 4.15], [10.44, 9.71, 2.27], [0.64, 0.85, 8.51], [9.5, 6.97, 7.62], [3.99, 0.51, 3.09], [5.05, 6.75, 8.93], [3.25, 1.24, 0.77], [0.89, 8.63, 0.63], [3.16, 5.41, 5.68], [9.06, 6.57, 3.58], [4.11, 2.97, 2.35], [1.38, 9.74, 7.33], [8.54, 0.19, 1.46], [2.79, 3.74, 0.35], [2.05, 7.82, 5.54], [10.11, 6.73, 1.41], [7.86, 0.4, 9.66], [1.93, 10.6, 10.19], [8.66, 1.6, 7.5], [8.18, 0.45, 5.38], [10.89, 8.79, 9.31], [1.11, 0.37, 1.52], [2.83, 3.48, 7.12], [4.26, 5.51, 1.85], [0.42, 7.74, 3.27], [4.27, 4.16, 9.02], [9.61, 2.44, 9.57], [5.24, 7.59, 0.38], [6.16, 8.04, 7.23], [10.71, 0.76, 6.11], [8.36, 4.53, 10.0], [3.09, 7.77, 1.22], [10.07, 2.1, 1.22], [6.55, 9.12, 5.0], [5.31, 9.15, 9.27]], "Ti": [[0.98, 3.12, 5.11], [7.61, 2.45, 0.4], [10.3, 0.07, 10.58], [6.66, 9.73, 0.45], [3.48, 10.04, 5.43], [10.35, 1.05, 3.51], [3.05, 1.91, 9.18], [9.12, 9.29, 4.29], [1.54, 5.81, 1.73], [10.72, 4.32, 0.25], [7.99, 8.63, 9.11], [2.2, 9.5, 2.85], [5.99, 5.1, 10.69], [8.34, 4.22, 7.27], [4.88, 7.18, 5.1], [1.51, 2.74, 2.28], [6.51, 6.58, 2.81], [6.48, 10.7, 7.43], [6.52, 2.75, 8.75], [10.26, 4.2, 3.11], [7.72, 6.73, 5.73], [7.49, 4.32, 4.44], [2.82, 8.29, 9.59], [5.01, 9.02, 2.86], [5.65, 4.97, 6.88], [3.9, 2.45, 5.0]]}}, "density": {"method": "The volume that VASP's r²SCAN gave after the learned potential's quench.", "known_error": "Against 31 measured amorphous metals it was 3% high on average, and its root-mean-square error in a change was 9%.", "g_per_cm3": 7.55}, "resistivity": {"method": "Calculated by the Kubo–Greenwood formula, in r²SCAN without spin, by our plane-wave PAW DFT code, at 500 eV on a shifted 3×3×3 mesh. The formula's delta function is broadened to a half-width of 0.1 eV at 1/e of its height. The conductivity is averaged over the axes. The structure is VASP's relaxed one, with no thermal motion, so the temperature enters only by the Fermi function. Spin–orbit coupling, localisation beyond the cell, and a real sample's impurities, voids and surfaces are left out.", "known_error": "It narrowly missed our bar on 93 measured amorphous metals with under 40% of Mn, Fe and Co. It was about 10% low on average, and the root-mean-square error of the logarithm was 26% (32% among films), against 53% for one constant. By a split made afterwards, the 71 that are based on transition metals give 21% against 28%, with 83% of clearly different pairs in the right order, where our bar is 85%. All ten that measure over 300 µΩ cm came out at 0.4 to 0.7 of that. Only one of the 93 held nitrogen, and none was a boride or phosphide of an early transition metal.", "cautions": ["Some of these results are doubtful; see the notes after them."], "at_300_k_microohm_cm": 173.0, "at_other_broadenings_microohm_cm": {"0.05 eV": 179.0, "0.2 eV": 163.0, "0.4 eV": 154.0}, "notes_on_the_results": {"cautions": ["In this cell, Bragg reflections are stronger than in most of our glasses, and such partial order can lower the resistivity.", "Among the checked alloys that were calculated at 100 to 200 µΩ cm, one constant did as well as this method (22%), so a small difference from another such alloy may not be real."]}}, "density_of_states": {"method": "Our sums over the same levels, in r²SCAN without spin, by our plane-wave PAW DFT code, each broadened by exp(−x²/s²) with s = 0.15 eV, and counting both spins.", "known_error": "It wasn't checked against measurements. A measured Sommerfeld coefficient is larger than the bare one, by the electrons' coupling to vibrations and spins.", "at_the_fermi_level_per_ev_and_atom": 0.69}, "run_times": ["r²SCAN ground state and Kubo–Greenwood sums in our DFT code (100 atoms): 244 s on 16 vCPUs (AMD EPYC)."]}